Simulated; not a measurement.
{"formula": "Ca2PdO4", "space_group": "Pbam", "property": "point defect", "of": {"defect": "interstitial Ca"}, "method": {"name": "r²SCAN supercell at one k-point, searched from several starting structures in PBEsol, relaxed in VASP, given its energies by single points in our DFT code, corrected for its size, and set against HSE06's band edges", "program": "VASP 6.6.1 for the supercells' structures, with our DFT code for their energies, our DFT code for the band edges and the permittivity, and pydefect 0.10.1 for the correction", "known_error": "This sort of defect wasn't checked systematically, but donors' levels deeper than 0.1 eV were 0.4 eV from measured ones on average, and anion vacancies' 0.6 eV; formation energies were 0.5 eV off for Schottky and Frenkel pairs, nearly all in halides, and a like calculation of neutral oxygen vacancies was 0.8 eV off. All those tests but the oxygen vacancies' had VASP's energies for the supercells, and not our DFT code's. The cells weren't relaxed again in our DFT code, which would usually change the energies only slightly."}, "notes": ["Charges from +2 to −2 were calculated, in a supercell of 84 atoms whose images lie 11.0 Å apart. There, at one mean-value k-point, away from Γ, VASP relaxed ten defect structures with PBEsol, and then, with r²SCAN, the best at each charge that the defect held. A relaxation stops, often at its first step in the second functional, once it is predicted to gain under 4 meV more in the first or 8 meV in the second, and that gain is counted. One that runs out of steps may have up to 50 meV left. The size correction (after Kumagai and Oba) uses a static permittivity of 11.3 to 13.7 by axis.", "Only its likeliest places were calculated, so a lower one may have been missed. Only the nearest neighbours are listed, so longer bonds may be left out. In such a compound of Pd, HSE06's gap may be too wide as well as too narrow, and the levels' depths err with it. The edges' error also passes into the formation energies of charged states, and of those with a shallow or localised carrier."], "caution": "Some of these results are doubtful; see the notes after them.", "values": {"host_band_gap_eV": 2.44, "stable_charges": [2, 0], "further_charges_may_be_stable": true, "transition_levels": [{"charges": "+2/0", "above_valence_band_eV": 1.01, "below_conduction_band_eV": 1.43}], "formation_energy_with_fermi_level_at_valence_band_top_eV": {"+2": 1.79, "0": 3.82}, "formation_energy_with_fermi_level_in_mid_gap_eV": 3.82, "growth_for_these_energies": {"chemical_potentials_from_elements_at_0_K_eV": {"Ca": -5.9}, "in_equilibrium_with": ["solid Ca₄PdO₆ from the Materials Project", "solid CaPd₃O₄ from the Materials Project"]}}, "structure": {"cell": {"a": 5.756, "b": 9.422, "c": 3.204}, "sites": [["Ca", "4g", 0.0825, 0.3151, 0], ["Pd", "2b", 0, 0, 0.5], ["O", "4g", 0.213, 0.0488, 0], ["O", "4h", 0.1334, 0.8029, 0.5]], "relaxed_in": "r²SCAN", "starting_structure": "a calculated one from the Open Quantum Materials Database"}, "ground_state": {"method": "r²SCAN", "program": "our DFT code", "energy_above_hull_meV_per_atom": 0, "magnetic_order": "none"}, "notes_on_the_results": {"notes": ["Aligned by the mean electrostatic potential, HSE06's valence-band top lies 0.99 eV below r²SCAN's, and its conduction-band bottom 0.42 eV above r²SCAN's, whose gap is 1.03 eV with the supercell's settings. Unless it is said below, a deep level stays put while those edges move, so its depth changes by that edge's shift.", "The formation energies and levels are from single points in our DFT code with r²SCAN, at the same k-point, on the structures that VASP relaxed: the perfect cell's and the defect's at charges of +2, 0 and −1, and also as the trapped electron distorts it. The elements' energies are our DFT code's too, as the chemical potentials are. The structures, the spins, the orbitals that decide which states count and the relaxation that follows a capture are VASP's. So are r²SCAN's own gap and band edges above.", "The level (+2/0) takes more than one electron at once (negative U), and there the charge +1 lies 0.34 eV higher with its electron self-trapped (and its self-interaction taken out).", "At a charge of +2, it has 6 O at 2.29 to 2.76 Å and 4 Ca at 2.78 Å. At a charge of 0, it has 5 O at 2.19 to 2.46 Å and 1 Pd at 2.59 Å, and one Pd atom has moved 1.4 Å away from it. At a charge of −1, with one unpaired electron and 58% of the atoms' spin on one Pd, it has 5 O at 2.20 to 2.35 Å and 1 Pd at 2.59 Å, and one Pd atom has moved 1.5 Å away from it.", "By these energies the crystal can't form from O₂ at 1000 K and 1 bar (−1.10 eV for O), so the growth that needs the least of that gas is taken, whether or not it is the best. From its element at 0 K, whatever else that would form, it costs 5.90 eV less.", "The following capture's numbers are only for information, and aren't settled, since one of its two states is never stable. At a charge of +1 the defect can capture a hole from the valence-band top, which frees 1.35 eV. The atoms then move, by 2.1 amu^½ Å in mass-weighted distance, and give 0.69 eV to phonons, so the emission peaks at 0.66 eV. Of that relaxation, 0.20 eV is the correction for the cell's size, mostly for the ions' polarisation beyond it. The motion and its forces are only those within the cell. By the forces that set off that motion, the phonons' mean energy is 46 meV, and so the Huang–Rhys factor is 15. That makes the band 0.42 eV wide at half its height in the cold, and 0.50 eV at 300 K. The two states' parabolas cross 0.16 eV up, which is the classical barrier to capture without light. Any error in HSE06's gap passes into these energies. This capture is at the level (+2/+1), 1.35 eV above the valence-band top and 1.09 eV below the conduction-band bottom. That isn't among the levels above, since the state at a charge of +1 misses being stable by 0.34 eV where it comes nearest. In that state the electron traps itself. 48% of its orbital is on one Pd, with 42% in all on four O nearby. The Pd's 6 bonds to O, of 1.99 to 2.09 Å, lengthen by between 0.00 and 0.17 Å.", "At a charge of −1 the defect has more electrons than its kind usually holds. The extra electrons may be trapped on the host's atoms beside it, and no run shows whether they would be lower if trapped far away.", "At a charge of −1, but for the move of the conduction-band bottom to HSE06's, electrons are bound hardly more deeply than in the perfect crystal, if at all, and may lie on the host. So that charge isn't counted. Whether a charge more negative than 0 is stable isn't known, since that turns on an energy that this method can't give.", "These numbers aren't settled, and are only for information. With the Fermi level at the valence-band top, the formation energy came out at 5.43 eV at a charge of −1. Counted from the valence-band top, the runs put the level (0/−1) at 1.61 eV.", "With the Fermi level at the valence-band top, the formation energy is 3.14 eV at a charge of +1. By these runs that charge is never stable.", "The remaining notes are on the crystal's structure and ground state.", "In our tests on compounds of Rh, Ir, Pd, Pt or Au with oxygen or a halogen, so narrow a gap in r²SCAN was typically 45 to 65% narrower than HSE06's, which may itself be too wide."]}, "run_times": {"this_property": ["Our DFT code, r²SCAN single point (14 atoms, 60 k-points): 8 s on 4 vCPUs (AMD EPYC).", "Our DFT code, HSE06 single point with band energies (14 atoms, 135 k-points, bands at 3 k-points): 88 s on 16 vCPUs (AMD EPYC).", "Our DFT code, r²SCAN single point with band energies (14 atoms, 135 k-points, bands at 4 k-points): 10 s on 4 vCPUs (AMD EPYC).", "Our DFT code, r²SCAN DFPT Γ-point phonons, permittivity and Born charges with their ground state (14 atoms, 120 k-points, further k-points of its own for the field's response): 54 s on 16 vCPUs (AMD EPYC).", "pydefect, finite-size charge corrections, 17 runs: 2 to 3 s each on 4 vCPUs, summing to 38 s.", "Our DFT code, r²SCAN single point, 5 runs (1 k-point): from 29 s (84 atoms) to 56 s (85 atoms, spin-polarised, charged cell) on 4 vCPUs (Intel Xeon), summing to 3.2 min.", "Our DFT code, r²SCAN single point with band energies (14 atoms, 135 k-points, bands at 16 k-points): 17 s on 4 vCPUs (Intel Xeon).", "Its runs, timed or not, include those on the perfect crystal, and any on an element, but not those behind its hull of competing phases."]}}